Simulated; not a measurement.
{"formula": "HfFe3Co8Ga4", "space_group": "R-3m", "property": "magnetic ground state among collinear orders", "method": {"name": "r²SCAN", "program": "dft", "known_error": "On metals of V to Ni other than oxides and halides in our tests, it told rightly whether a magnet has a net moment or is an antiferromagnet in 82 of 96, made strong magnets' net moments 14% too large on average, and gave moments to 13 of 22 that have no magnetic order. Its competing phases and elements may have used any of our builds. Put on one zero, their energies agreed within 0.13 meV per atom in nine of ten, but about one magnetic run in fifty ended in another state."}, "notes": ["The moments are spins alone, and a site's is that within a sphere whose radius is about 0.4 of its atom's shortest bond.", "A label such as Fe1 counts that element's sites, in the structure's order.", "The values with spin–orbit coupling rest on a further run, with no atom moved and the spins started along c. All the others leave it out.", "The polarisation is averaged over about 0.1 eV.", "Moments that are too large can reverse the polarisation's sign, as they do in iron.", "r²SCAN puts the magnetic metals Cr, Fe and Co too low in energy beside many of their compounds, so one that has been made can seem unstable, most of all where that element is among its competing phases.", "In our tests r²SCAN made most magnetic metals' net moments too large, a few by over half. A weak moment can be several times too large, and even a large one may not be real."], "caution": "Some of these results are doubtful; see the notes after them.", "structure": {"cell": {"a": 4.063, "c": 40.101}, "sites": [["Hf", "3a", 0, 0, 0], ["Fe", "3b", 0, 0, 0.5], ["Fe", "6c", 0, 0, 0.2481], ["Co", "6c", 0, 0, 0.0654], ["Co", "6c", 0, 0, 0.1872], ["Co", "6c", 0, 0, 0.3095], ["Co", "6c", 0, 0, 0.439], ["Ga", "6c", 0, 0, 0.1263], ["Ga", "6c", 0, 0, 0.3778]], "relaxed_in": "r²SCAN", "starting_structure": "a calculated one, made by putting other elements into a structure from the Materials Project or the Crystallography Open Database and relaxing it with the learned potential PET-OMat"}, "values": {"magnetic_order": "ferromagnetic", "kind_of_order_is_decided_in_this_method": true, "net_moment_μB_per_formula_unit": 16.55, "magnetisation_T": 1.01, "site_moments_μB": {"Hf": -0.17, "Fe1": 2.98, "Fe2": 2.98, "Co1": 1.2, "Co2": 1.35, "Co3": 0.81, "Co4": 1.38, "Ga1": -0.06, "Ga2": -0.04}, "spin_polarisation_at_fermi_level_percent": 28, "with_spin_orbit": {"sizes_of_spin_moments_μB": {"Hf": 0.18, "Fe": 2.98, "Co": {"from": 0.8, "to": 1.37}}, "net_spin_moment_μB_per_formula_unit": 16.39}, "without_it_on_the_same_k_points": {"sizes_of_spin_moments_μB": {"Hf": 0.18, "Fe": 2.98, "Co": {"from": 0.8, "to": 1.37}}, "net_spin_moment_μB_per_formula_unit": 16.4}, "list_of_orders": [{"order": "parallel spins", "energy_meV_per_magnetic_atom": 0}, {"order": "spins opposed in none of the Co2–Fe2 pairs at 2.44 Å, none of the Co3–Fe2 pairs at 2.46 Å, none of the Co1–Fe2 pairs at 2.48 Å, none of the Co1–Co4 pairs at 2.85 Å and all of the Co3–Co3 pairs at 3.03 Å", "energy_meV_per_magnetic_atom": 14.0}, {"order": "spins opposed in all of the Co2–Fe2 pairs at 2.44 Å, none of the Co3–Fe2 pairs at 2.46 Å, none of the Co1–Fe2 pairs at 2.48 Å, none of the Co1–Co4 pairs at 2.85 Å and none of the Co3–Co3 pairs at 3.03 Å", "energy_meV_per_magnetic_atom": 80}]}, "ground_state": {"method": "r²SCAN", "program": "dft", "energy_above_hull_meV_per_atom": 34}, "notes_on_the_results": {"notes": ["By their coarse meshes of k-points, the list's energies can be several meV off.", "This is the lowest state found from 51 collinear starts. The list's distances and energies, per Fe or Co atom, are from rougher runs with fewer k-points, on the structure relaxed from parallel spins. With the two compared states relaxed and with the full k-points, the best other state lies 12.1 meV per Fe or Co atom higher. The list leaves out further states, from +111 up.", "It isn't a half-metal: the minority spin has a gap of 0.73 eV, but the Fermi level lies 0.24 eV below it."]}}